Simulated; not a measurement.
{"formula": "MgGeN2", "space_group": "Cm", "property": "point defect", "of": {"defect": "Al on Ge's site", "site": ["Ge", "2a", 0.7463, 0, 0.2661]}, "method": {"name": "HSE06 supercell at one k-point, with the atoms held where r²SCAN left them after a search in PBEsol, and corrected for its size", "program": "VASP 6.6.1, with our DFT code for the band gap and the permittivities, and pydefect 0.10.1 for the correction", "known_error": "Only two deep acceptors' levels were checked, which were 0.06 and 0.13 eV deeper than measured; it binds localised holes less deeply than our study in r²SCAN, by up to 2 eV in the widest gaps."}, "notes": ["Only the nearest neighbours are listed, so longer bonds may be left out.", "The remaining notes are on the crystal's structure and ground state.", "The gap in r²SCAN is typically 20 to 30% too narrow, by our tests."], "caution": "Some of these results are doubtful; see the notes after them.", "values": {"host_band_gap_eV": 2.76, "stable_charges": [0, -1], "further_charges_may_be_stable": true, "transition_levels": [{"charges": "0/-1", "above_valence_band_eV": 0.39, "below_conduction_band_eV": 2.36}]}, "structure": {"cell": {"a": 10.547, "b": 3.149, "c": 5.738, "beta": 98.56}, "sites": [["Mg", "2a", 0, 0, 0], ["Mg", "2a", 0.2491, 0, 0.7536], ["Ge", "2a", 0.4955, 0, 0.5144], ["Ge", "2a", 0.7463, 0, 0.2661], ["N", "2a", 0.2004, 0, 0.0944], ["N", "2a", 0.4428, 0, 0.7956], ["N", "2a", 0.6728, 0, 0.5405], ["N", "2a", 0.9296, 0, 0.3325]], "relaxed_in": "r²SCAN", "starting_structure": "a calculated one from the Alexandria database"}, "ground_state": {"method": "r²SCAN", "program": "our DFT code", "energy_above_hull_meV_per_atom": 99, "magnetic_order": "none"}, "notes_on_the_results": {"notes": ["Charges from +1 to −1 were calculated, in a supercell of 80 atoms whose images lie 10.5 Å apart. There, at one mean-value k-point, away from Γ, VASP relaxed ten defect structures with PBEsol, and then, with r²SCAN, the best at each charge that the defect held. A relaxation stops, often at its first step in the second functional, once it is predicted to gain under 4 meV more in the first or 8 meV in the second, and that gain is counted. One that runs out of steps may have up to 50 meV left. The size correction (after Kumagai and Oba) uses a static permittivity of 7.8 to 10.1 by axis. Of two sites it is on the one that is lowest at a charge of −1, by 0.25 eV in PBEsol. Its other charges were started only there, and on another site its levels may differ.", "VASP then ran HSE06 on two of the defect's structures and on the perfect cell, with the atoms held. Those are the states that were stable in r²SCAN or might become so, and the hybrid hasn't tested any other charge. The valence-band top is the perfect cell's highest level, moved by r²SCAN's step from its k-point to the true top, and the gap of 2.8 eV is HSE06's by our DFT code.", "As the Fermi level rises through the gap, the defect's charge goes from 0 to −1. (0/−1) lies 0.39 eV above the valence-band top and 2.36 eV below the conduction-band bottom. No positive state was found to be stable in the gap (but no starting structure put a second hole into the first one's distortion).", "Counting from the valence-band top, the study from r²SCAN's energies, in the same gap, has (0/−1) at 0.61 eV. That study's energy at a charge of 0 isn't plain r²SCAN's, whose self-interaction tends to spread a carrier. The trapped hole's energy is taken from its orbital, as calculated in the same structure without that carrier.", "At a charge of −1, it has 4 N at 1.86 to 1.92 Å, where Ge had 4 N at 1.86 to 1.91 Å. At a charge of 0, with one unpaired electron and 51% of the atoms' spin on one N, it has 4 N at 1.88 to 1.92 Å, where Ge had 4 N at 1.86 to 1.91 Å.", "With self-interaction taken out, the study in r²SCAN traps a hole 0.61 eV from the valence-band top, at a charge of 0. Methods can differ by half an eV or more on such a carrier, even on one structure.", "HSE06 often makes so wide a gap too narrow, by a few tenths of an eV or, in the widest, by over 2 eV, so levels may lie further from one edge or both than is given, and one just inside the true gap may be missed.", "The remaining notes are on the crystal's structure and ground state.", "The crystal lies 99 meV per atom above another structure of this formula, one from the Materials Project in space group Pna2_1."]}, "run_times": {"this_property": ["Our DFT code, r²SCAN single point (8 atoms, 96 k-points): 9 s on 4 vCPUs (Intel Xeon).", "Our DFT code, HSE06 single point with band energies (8 atoms, 96 k-points, bands at 2 k-points): 14 min on 16 vCPUs (Intel Xeon).", "Our DFT code, r²SCAN single point with band energies (8 atoms, 225 k-points, bands at 4 k-points): 12 s on 4 vCPUs (Intel Xeon).", "Our DFT code, r²SCAN DFPT Γ-point phonons, permittivity and Born charges with their ground state (8 atoms, 160 k-points, further k-points of its own for the field's response): 42 s on 16 vCPUs (Intel Xeon).", "pydefect, finite-size charge corrections, 14 runs: 2 to 3 s each on 4 vCPUs (AMD EPYC), summing to 29 s.", "Its runs, timed or not, include those on the perfect crystal, and the semilocal search for the defect's structures."]}}